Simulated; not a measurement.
{"formula": "Sr2FeMoO6", "space_group": "I4/m", "property": "surface energy and work function", "of": {"face": "(0 0 1)", "terminations": ["Sr2O2, with FeMoO4 at 1.98 Å beneath it as cut", "FeMoO4, with Sr2O2 at 1.98 Å beneath it as cut"]}, "method": {"name": "r²SCAN on a slab", "program": "dft", "known_error": "In our r²SCAN tests on four faces of Fe and Ni, work functions were 0.25 to 1.0 eV too low, and Fe's mean surface energy matched measurement; other magnets' are untested."}, "notes": ["The slab was started in the crystal's magnetic order, and no other was tried at the face.", "The surface stress is rough: in our test on one face of a metal, it went from 0.8 to 1.9 N/m with the mesh and the thickness.", "The moments are sizes, for each element's outermost atoms, however deep those lie. Each is within a sphere whose radius is about 0.4 of its atom's shortest bond, so a change in that bond at the face changes the value by that alone.", "The cut breaks 25.9 Sr–O (2.63 to 2.96 Å), 3.2 Fe–O (2.03 Å) and 3.2 Mo–O (1.94 Å) bonds per nm², for the two new faces together.", "The slab's two sides differ, so its energy and stress are their means, and any pair of numbers is in the order of the terminations.", "In r²SCAN+U (U = 2.5 eV on Fe and 2.7 eV on Mo) the crystal has a gap of 0.30 eV. Here it's relaxed and cut without the U, which our slabs keep only for closed shells, or for magnets with a clear gap. The slab's d or f electrons may still have settled in other orbitals than the crystal's, which isn't checked directly.", "The slab's atoms weren't shaken in DFT, so any distortion that orders the orbitals at the face may have been missed. In our tests with a U on six faces whose ions have a choice of orbitals, shaking lowered two surface energies, by 12 and 23%.", "The slab is bare and stoichiometric. A learned potential (PET-OMat) chose its cut and starting positions, from which r²SCAN relaxed it, with its middle held. A reconstruction may have been missed, and no other thickness was tried.", "The remaining notes are on the crystal's structure and ground state.", "Without a U, r²SCAN can turn an insulating oxide or halide with moments into a metal.", "r²SCAN can give a metal moments that are too large, or that the real one lacks, and can choose the wrong order."], "caution": "The crystal's structure or ground state is in some doubt; see the notes after the results.", "values": {"mean_surface_energy_J_per_m2": 1.22, "work_function_eV": [1.83, 4.02], "mean_tensile_surface_stress_averaged_over_directions_N_per_m": 1.8, "outer_atoms_move_out_from_slab_middle_A": [{"O": 0.02, "Sr": -0.19}, {"Fe": -0.06, "Mo": -0.14, "O": -0.01}], "moment_within_spheres_of_topmost_atoms_μB": [{"Fe": 3.72}, {"Fe": 3.59}], "their_moment_within_spheres_in_the_crystal_μB": [{"Fe": 3.73}, {"Fe": 3.73}]}, "structure": {"cell": {"a": 5.557, "c": 7.935}, "sites": [["Sr", "4d", 0, 0.5, 0.25], ["Fe", "2a", 0, 0, 0], ["Mo", "2b", 0, 0, 0.5], ["O", "4e", 0, 0, 0.2554], ["O", "8h", 0.2254, 0.2851, 0]], "relaxed_in": "r²SCAN", "starting_structure": "a calculated one from the Materials Project", "slab": {"atoms": 30, "thickness_A": 11.9, "surface_cell": {"a": 5.56, "b": 5.56, "gamma": 90.0}}}, "ground_state": {"method": "r²SCAN", "program": "dft", "energy_above_hull_meV_per_atom": 0, "magnetic_order": "ferrimagnetic"}, "notes_on_the_results": {"notes": ["Another cut of this face gives 1.21 J/m².", "The remaining notes are on the crystal's structure and ground state.", "The Fe ions lie on a symmetry axis and, by a rough count from the net moment, may have their d level partly filled. Uniform strains that split it led to no clearly lower state, but no run started from a Jahn–Teller distortion that alternates from ion to ion. So r²SCAN could have missed a gap that needs such a distortion, or an order of the orbitals or charges."]}, "run_times": {"this_property": ["The learned potential PET-OMat, first guess at the structure, which DFT may not use (10 atoms): 13 s on 4 vCPUs (AMD EPYC).", "The learned potential PET-OMat, screening and relaxations of candidate slabs, 3 runs (at most 96 atoms): from 99 s (1 face) to 4.9 min (12 faces) on 16 vCPUs, summing to 8.7 min.", "r²SCAN relaxation in a fixed cell, 5 runs (spin-polarised, cell with vacuum): from 70 s (30 atoms, 49 k-points, 8 steps) to 3.1 min (60 atoms, 28 k-points, 7 steps) on 16 vCPUs (AMD EPYC), summing to 11 min.", "r²SCAN single point, 10 runs (spin-polarised): from 64 s (10 atoms, 1,500 k-points) to 4.7 min (60 atoms, 60 k-points, cell with vacuum) on 16 vCPUs, summing to 21 min.", "Together these used 11 vCPU-hours.", "These runs were for 5 cuts of its faces together."]}}